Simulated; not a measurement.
{"formula": "Ta2Mn", "space_group": "Cmcm", "property": "relaxed structure and formation energy", "method": {"name": "r²SCAN", "program": "our DFT code", "known_error": "On alloys and other crystals with few anions or none in our tests, it missed measured formation enthalpies by 0.05 eV per atom and volumes by 1.5% on average. Its competing phases and elements may have used any of our builds. Put on one zero, their energies agreed within 0.13 meV per atom in nine of ten, but about one magnetic run in fifty ended in another state."}, "notes": ["A learned potential took the relaxation's first steps, and DFT finished it. No distortion of lower symmetry was looked for, except any that an order of spins or orbitals brings, so the crystal may be unstable against one.", "The values with spin–orbit coupling rest on a further run, with no atom moved. All the others leave it out. In our tests on six compounds, our DFT code and VASP differed by 0.01 eV per atom on average in the coupling's effect on the formation energy.", "The hull is built from a list of measured and predicted phases of these elements, in the same method. Most of those were relaxed by a learned potential and then loosely by DFT, which in a few left the potential's cell as it was.", "In our tests the cohesive energies of 22 transition metals missed by 0.4 eV per atom on average, and a compound carries its elements' errors in proportion.", "The states at the Fermi level are averaged over about 0.1 eV.", "A label such as Ta1 counts that element's sites, in the structure's order.", "The formation energy is relative to bcc Ta and antiferromagnetic δ-Mn (lower in r²SCAN than its usual form)."], "values": {"formation_energy_eV_per_atom": -0.031, "energy_above_hull_meV_per_atom": 59, "cohesive_energy_eV_per_atom": 6.41, "band_gap_eV": 0.0, "states_at_fermi_level_per_eV_per_atom": 0.42, "unenhanced_sommerfeld_coefficient_mJ_per_K2_per_mol_of_atoms": 0.98, "density_g_per_cm3": 14.93, "volume_Å3_per_atom": 15.46, "magnetic_order": "none", "formation_energy_with_spin_orbit_eV_per_atom": -0.042, "band_gap_with_spin_orbit_eV": 0.0, "states_at_fermi_level_with_spin_orbit_per_eV_per_atom": 0.42, "dimensions_of_bonding": 3, "is_polar": false, "nearest_neighbours_Å": {"Ta–Mn": 2.62}, "neighbours": {"Ta1": "6 Mn (2 at 2.62 and 4 at 2.71 Å) and 8 Ta at 2.90 to 3.13 Å", "Ta2": "4 Mn (2 at 2.66 and 2 at 3.26 Å) and 10 Ta at 2.72 to 3.13 Å", "Mn": "10 Ta (8 at 2.62 to 2.71 and 2 at 3.26 Å) and 4 Mn (2 at 3.09 and 2 at 3.12 Å)"}, "lowest_mixture_of_other_formulas": [{"formula": "TaMn", "space_group": "Pm-3m", "share_of_atoms": 0.667, "formation_energy_eV_per_atom": -0.131, "structure_is_by_analogy": true}, {"formula": "Ta", "space_group": "P-42_1m", "share_of_atoms": 0.333, "formation_energy_eV_per_atom": -0.01, "lies_below_the_elements_reference": true, "structure_is_from": "the Materials Project"}], "energy_above_that_mixture_meV_per_atom": 59}, "structure": {"cell": {"a": 3.123, "b": 13.391, "c": 4.436}, "sites": [["Ta", "4c", 0, 0.0764, 0.25], ["Ta", "4c", 0, 0.7587, 0.25], ["Mn", "4c", 0, 0.4195, 0.25]], "relaxed_in": "r²SCAN", "before_relaxation": {"source": "a calculated one from the Alexandria database", "space_group": "Cmcm", "cell": {"a": 3.139, "b": 13.412, "c": 4.476}, "sites": [["Ta", "4c", 0, 0.0765, 0.25], ["Ta", "4c", 0, 0.7577, 0.25], ["Mn", "4c", 0, 0.4192, 0.25]]}}, "notes_on_the_results": {"notes": ["Another structure of this formula, one from Alexandria in space group I4/mmm, lies 41 meV per atom below the crystal. That structure has a formation energy of −0.073 eV per atom and 15.5 Å³ per atom, and is listed with 3 atoms in its primitive cell. On its own mesh of k-points, that structure's gap is zero in r²SCAN.", "No lower state came from starting with parallel or opposed spins."]}, "run_times": {"relaxation_and_ground_state": ["The learned potential PET-OMat, first guess at the structure, which DFT may not use (6 atoms): 7 s on 4 vCPUs (Intel Xeon).", "Our DFT code, r²SCAN single point, 12 runs: from 7 s (6 atoms, 384 k-points, light settings) to 48 s (12 atoms, 200 k-points, spin-polarised, light settings) on 4 vCPUs (Intel Xeon), summing to 5.2 min.", "Our DFT code, r²SCAN single point, 6 runs (12 atoms, spin-polarised, light settings): from 8 s to 18 s (both of those: 144 k-points) on 16 vCPUs, summing to 81 s.", "Our DFT code, r²SCAN relaxation (6 atoms, 450 k-points, 5 steps): 31 s on 4 vCPUs (Intel Xeon).", "Our DFT code, r²SCAN relaxation, 5 runs: from 14 s (6 atoms, 972 k-points, 5 steps) to 29 s (6 atoms, 360 k-points, spin-polarised, 9 steps) on 16 vCPUs, summing to 93 s.", "Our DFT code, r²SCAN single point (6 atoms, 288 k-points, spin-polarised, light settings): 40 s on 4 vCPUs (Intel Xeon).", "Our DFT code, r²SCAN single point with band energies (6 atoms, 560 k-points, bands at 375 k-points): 9 s on 16 vCPUs (Intel Xeon).", "Our DFT code, r²SCAN single point with density of states (6 atoms, 288 k-points, 2,304-point k-mesh for the density of states): 21 s on 4 vCPUs (Intel Xeon).", "Our DFT code, r²SCAN+SOC single point with density of states (6 atoms, 288 k-points, 2,304-point k-mesh for the density of states): 29 s on 16 vCPUs (Intel Xeon).", "Together these used 84 vCPU-minutes."]}}